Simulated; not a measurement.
{"formula": "RbK2P", "space_group": "Fm-3m", "property": "spin–orbit splittings at the band edges", "method": {"name": "r²SCAN with spin–orbit coupling", "program": "dft", "known_error": "In our tests on 11 semiconductors with no atom heavier than tellurium, r²SCAN's split-off energies were typically 5% under the measured ones (in Carrier and Wei, arXiv:cond-mat/0403409), while its gaps are usually too narrow, and its spin splittings have had only one test against measurement (Sakano et al., arXiv:1205.3005)."}, "notes": ["The bands, and so the gap, were made self-consistent with spin–orbit coupling, with no atom moved.", "The crystal has an inversion, which with time reversal keeps every level twofold, so no band's spins are split.", "The remaining notes are on the crystal's structure and ground state.", "The gap in r²SCAN+rVV10 is typically 20 to 30% too narrow, by our tests."], "values": {"r²SCAN_gap_without_the_coupling_eV": 1.64, "r²SCAN_gap_with_the_coupling_eV": 1.63, "valence_top_at": "X", "conduction_bottom_at": "Γ", "valence_spin_splitting_meV": 0, "valence_spin_splitting_coefficient_α_eV_Å": 0, "conduction_spin_splitting_meV": 0, "conduction_spin_splitting_coefficient_α_eV_Å": 0}, "structure": {"cell": {"a": 7.912}, "sites": [["Rb", "4a", 0, 0, 0], ["K", "8c", 0.25, 0.25, 0.25], ["P", "4b", 0.5, 0.5, 0.5]], "relaxed_in": "r²SCAN+rVV10", "starting_structure": "a calculated one from the Alexandria database"}, "ground_state": {"method": "r²SCAN+rVV10", "program": "dft", "energy_above_hull_meV_per_atom": 4, "magnetic_order": "none"}, "notes_on_the_results": {"notes": ["Without the coupling, neither edge is a threefold level that lies clear of the other bands, so no split-off energy is given.", "The remaining notes are on the crystal's structure and ground state.", "An estimate puts this formula's other structure higher. It rests on a stored DFT result in the DFT code's r²SCAN, shifted by a fit to the scale of the DFT code's r²SCAN+rVV10. Only the shift depends on a structure that a learned potential relaxed."]}, "run_times": {"this_property": ["r²SCAN single point, 2 runs (4 atoms): 2 s (7×7×7 k-mesh) and 3 s (4×4×4 k-mesh) on 4 vCPUs (AMD EPYC).", "r²SCAN single point with band energies, 2 runs (4 atoms, 4×4×4 k-mesh): 3 s (bands at 6 k-points) and 4 s (bands at 33 k-points) on 4 vCPUs (AMD EPYC).", "r²SCAN+SOC single point with band energies (4 atoms, 4×4×4 k-mesh, with a search for the band edges over many further k-points): 3 s on 16 vCPUs (AMD EPYC).", "Together these used 96 vCPU-seconds."]}}